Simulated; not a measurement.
{"formula": "HfZn2Ge", "space_group": "P4/mmm", "property": "optical response and colour of a metal", "method": {"name": "r²SCAN", "program": "dft", "known_error": "In our tests on 21 metals, its reflectance near 633 nm missed the measured one by 4 percentage points in the median, but by 19 to 28 in copper, TiN and AuAl₂, and in an earlier test by 38 in VN."}, "notes": ["The spectrum is that of independent particles, without local fields or spin–orbit coupling. The free electrons' damping isn't calculated, but taken as 0.1 eV. The transitions between bands are smeared by 0.1 eV, and their lifetimes, which would smooth peaks and dips, are left out.", "A reflectance is a flat surface's at normal incidence, and the colour is that of its mirror reflection in daylight. They and ε are means over polarisations. The film is free-standing and has that mean ε, and the sunlight is AM1.5G. The sphere is far smaller than the wavelength, and a value for a range is a mean over photon energy.", "The lowest plasmon is taken as the first energy at which ε₁ rises through zero with an ε₂ under 2, or under 5 if that zero is sharp. The strongest peak of energy loss can lie far higher. Over 8 eV ε₁ often grazes zero, so the plasmon can be many eV wide, and another zero could have counted. Its energy hasn't been tested against measurement."], "values": {"unscreened_plasma_energy_of_free_electrons_eV": 6.59, "least_unscreened_plasma_energy_over_polarisations_eV": 6.16, "polarisation_of_plasmon_and_onset": "none, as they are those of the mean ε", "lowest_plasmon_eV": 16.35, "interband_onset_eV": null, "reflectance_percent": {"450 nm": 60, "550 nm": 54, "633 nm": 53, "650 nm": 53}, "permittivity_at_633_nm": {"ε1": 4.3, "ε2": 21}, "interband_ε2": {"0.5 eV": 19, "0.75 eV": 15, "1 eV": 14, "1.25 eV": 13, "1.5 eV": 14, "2 eV": 20, "3 eV": 20, "5 eV": 11}, "colour_CIELAB": {"L*": 79, "a*": 0, "b*": -5, "C*": 5}, "sunlight_absorbed_by_an_opaque_piece_percent": 39, "daylight_through_a_10_nm_film_percent": 18, "width_of_hyperbolic_range_eV": 0.0, "absorption_of_a_small_sphere_in_water_um2_per_um3": {"400 to 700 nm": 11, "700 to 1350 nm": 6.7}, "mean_interband_ε2_from_800_to_2500_nm": 14}, "structure": {"cell": {"a": 3.932, "c": 4.153}, "sites": [["Hf", "1a", 0, 0, 0], ["Zn", "2e", 0, 0.5, 0.5], ["Ge", "1c", 0.5, 0.5, 0]], "relaxed_in": "r²SCAN", "starting_structure": "a calculated one, made by putting other elements into a structure from the Materials Project or the Crystallography Open Database and relaxing it with the learned potential PET-OMat"}, "ground_state": {"method": "r²SCAN", "program": "dft", "energy_above_hull_meV_per_atom": 37, "magnetic_order": "none"}, "notes_on_the_results": {"notes": ["The free electrons' plasma energy is 6.59 eV (6.8 across c and 6.2 along c). The mean ε₁ first rises through zero at 1.42 eV, but with an ε₂ of 14 that is too damped to count as a plasmon. The lowest zero that is sharp, or has little loss, is the plasmon at 16.35 eV.", "Up to 8 eV, the mean ε₂ of the transitions between bands has a local peak of 27 at 2.5 eV. It is already over 1 at 0.3 eV, the lowest energy that is looked at, so no onset is given. A clear window, in which it stays under 1 just above the plasmon, is looked for only where the plasmon lies under 5 eV.", "At 633 nm, by axis, ε is −0.88 + 22i across c and 15 + 19i along c. Depending on the polarisation, it reflects 56% across c and 48% along c, a contrast of 8 points.", "Between 0.5 and 5 eV, a small sphere of it in water absorbs with its most prominent peak at 1.36 eV, where its cross-section for each volume is 9.7 μm² per μm³ and ε is 1.0 + 11i for the polarisation that absorbs most. By 5 eV that cross-section has risen further, to 49. The sphere's plasmon needs ε₁ near −3.5 and a small ε₂.", "From 4.49 eV to 4.77 eV, ε₁ is negative for one polarisation and positive for another, and that is the widest of several such stretches. But to count as hyperbolic it has to be larger in size than ε₂ in both, and no such range is 0.05 eV wide. Within that stretch it comes nearest at 4.60 eV, where ε is 0.25 + 11i across c and −4.3 + 10i along c."]}, "run_times": {"this_property": ["r²SCAN single point with independent-particle optics (4 atoms, 896 k-points, 448-point k-mesh for the optics, 58 bands, k·p interpolation between the k-points): 26 s on 4 vCPUs (AMD EPYC)."]}}